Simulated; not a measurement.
{"formula": "Li2Cr5(PO4)4", "space_group": "P-1", "property": "magnetic ground state among collinear orders", "method": {"name": "r²SCAN+U (U = 1 eV on Cr)", "program": "dft", "known_error": "On oxides and halides with a U in our tests, it told rightly whether a magnet has a net moment or is an antiferromagnet in 158 of 184, missed measured ordered moments by 0.3 μB on average, and gave an order to 10 of 11 that really have none. Its competing phases and elements may have used any of our builds. Put on one zero, their energies agreed within 0.13 meV per atom in nine of ten, but about one magnetic run in fifty ended in another state."}, "notes": ["The moments are spins alone, and a site's is that within a sphere whose radius is about 0.4 of its atom's shortest bond.", "A label such as Cr1 counts that element's sites, in the structure's order.", "In our tests on oxides, the gap in r²SCAN with a U missed measured ones by 0.5 eV on average, and was about as often too wide as too narrow."], "caution": "Some of these results are doubtful; see the notes after them.", "values": {"magnetic_order": "antiferromagnetic", "kind_of_order_is_decided_in_this_method": true, "net_moment_μB_per_formula_unit": 0.0, "site_moments_μB": {"Cr1": [3.15, -3.15], "Cr2": [3.09, -3.09], "Cr3": [3.06, -3.06]}, "list_of_orders": [{"order": "the ground state's order (spins opposed in all of the Cr1–Cr2 pairs at 3.14 Å, all of the Cr2–Cr3 pairs at 3.66 Å, none of the Cr1–Cr3 pairs at 3.93 Å and all of the Cr3–Cr3 pairs at 4.83 Å)", "energy_meV_per_magnetic_atom": -25}, {"order": "spins opposed in all of the Cr1–Cr2 pairs at 3.14 Å, all of the Cr2–Cr3 pairs at 3.66 Å, none of the Cr1–Cr3 pairs at 3.93 Å and none of the Cr3–Cr3 pairs at 4.83 Å", "energy_meV_per_magnetic_atom": -24}, {"order": "spins opposed in all of the Cr1–Cr2 pairs at 3.14 Å, all of the Cr2–Cr3 pairs at 3.66 Å, all of the Cr1–Cr3 pairs at 3.93 Å and all of the Cr3–Cr3 pairs at 4.83 Å", "energy_meV_per_magnetic_atom": -23}, {"order": "parallel spins", "energy_meV_per_magnetic_atom": 0}]}, "structure": {"cell": {"a": 5.346, "b": 7.975, "c": 8.72, "alpha": 62.96, "beta": 84.32, "gamma": 78.53}, "sites": [["Li", "2i", 0.3442, 0.2517, 0.6892], ["Cr", "1a", 0, 0, 0], ["Cr", "2i", 0.188, 0.778, 0.7846], ["Cr", "2i", 0.2868, 0.4549, 0.2854], ["P", "2i", 0.1235, 0.7841, 0.412], ["P", "2i", 0.3327, 0.3081, 0.9966], ["O", "2i", 0.0171, 0.9664, 0.2459], ["O", "2i", 0.1065, 0.3171, 0.507], ["O", "2i", 0.1761, 0.3347, 0.1454], ["O", "2i", 0.1793, 0.2325, 0.9083], ["O", "2i", 0.3301, 0.6611, 0.3507], ["O", "2i", 0.2445, 0.8377, 0.5288], ["O", "2i", 0.3851, 0.5068, 0.8551], ["O", "2i", 0.4108, 0.822, 0.939]], "relaxed_in": "r²SCAN+U (U = 1 eV on Cr)", "starting_structure": "a calculated one from the Materials Project"}, "ground_state": {"method": "r²SCAN+U", "program": "dft", "energy_above_hull_meV_per_atom": 63}, "notes_on_the_results": {"notes": ["By their coarse meshes of k-points, the list's energies can be several meV off.", "The crystal's relaxation moved far from the starting structure.", "Spins are opposed in all of the Cr1–Cr2 pairs at 3.10 Å and in all of the Cr2–Cr3 pairs at 3.21 Å.", "This is the lowest state found from 38 collinear starts. The list's distances and energies, per Cr, are from rougher runs with fewer k-points, on the structure relaxed from parallel spins. With the two compared states relaxed and with the full k-points, this state lies 28 meV per Cr below parallel spins. The list leaves out further states, from −23 up.", "The electrons with a U may settle in several states, and this is the lowest that a search found in this cell."]}}